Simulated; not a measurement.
{"material": "amorphous SiO₂/largely crystalline HfO₂ with an oxide layer of 75% Eu and 25% Rb", "family": "dipole layers between amorphous silica and largely crystalline hafnia", "design": {"dopant": "Rb", "codopant": "Eu", "share": 75}, "added_cations_1e14_per_cm2": {"Eu": 5.44, "Rb": 1.81}, "method": "Learned potentials made this structure. NEP89 quenched the two films, and PET-MAD relaxed them, and then, with every mass set to 25 u, melted the middle of the stack at 5000 K, held it at 3200 K for 4.5 ps, cooled it to 1400 K in 9 ps and then to 100 K, and relaxed it. r²SCAN in VASP at 420 eV (PAW, Γ point, dipole correction) then relaxed it for up to 12 steps, towards 0.12 eV/Å. Atoms tagged 0 stayed where the potentials put them, and those tagged 2 moved as one body. A threshold shift is the vacuum step of a blank, which is the same stack with a layer of HfO₂, less this stack's. The learned potential is poor for open 4f shells, so it melted Y in place of Eu, and only the DFT relaxation tells the two apart. There Eu is trivalent, with its 4f electrons held in the core, so their levels are left out of the gap. Our DFT code has no PAW file of Eu, Gd or Yb with 4f in the core, so VASP calculated these cells. The undoped ones are our DFT code's.", "check_against_measurements": "This method missed its check: for six elements, differences between mean shifts were 0.32 V off, where 0.25 was allowed and predicting no change gives 0.44. That supports a large change's direction, and not its size. The other quantities are unchecked. No measured shift was compared for Eu. No measured shift was compared for Rb.", "limits": "There is no silicon channel, gate metal or fixed charge, and the layer was put at the interface by hand. The potentials have no explicit long-range electrostatics. PET-MAD's energies favour large dipoles more than r²SCAN's do, so it probably exaggerates differences between layers. The slab's free faces can set its gap. The melt's height is fixed by an assumed volume for each oxide, which the added thickness mostly repeats.", "note": "This is one small glass. Its step scatters from glass to glass by 0.6 to 1.2 V, depending on the layer, so only the mean of many is a prediction. A state's shares are of its weight inside VASP's PAW spheres, and another division would give other shares.", "zero_of_the_shifts": "The blank only adds HfO₂ to HfO₂, which should shift nothing, yet its vacuum step lies 0.26 ± 0.05 V from that of the stack with no layer, for an unknown cause. So the zero of these shifts is unsure by about that much, and those from the blank were mostly more negative than the measured ones.", "threshold_shift_of_all_cells_V": {"mean": -0.809, "standard_error": 0.083, "cells": 127, "mean_from_the_stack_with_no_layer": -0.547}, "r2SCAN": {"vacuum_step_hafnia_less_silica_eV": -0.852, "slab_gap_eV": 3.884, "highest_filled_state_shares": {"Si": 0.01, "O": 0.97, "Hf": 0.0, "Eu": 0.0, "Rb": 0.02}, "lowest_empty_state_shares": {"Si": 0.0, "O": 0.15, "Hf": 0.82, "Eu": 0.03, "Rb": 0.0}, "threshold_shift_V": -1.453, "largest_force_left_eV_per_angstrom": 0.219, "dopants": {"Eu": {"effective_coordination_number": 5.34, "oxygen_bond_angstrom": 2.309, "share_of_its_oxygens_on_Si": 0.52, "share_of_its_oxygens_on_Hf": 0.67}, "Rb": {"effective_coordination_number": 6.09, "oxygen_bond_angstrom": 2.963, "share_of_its_oxygens_on_Si": 1.0, "share_of_its_oxygens_on_Hf": 0.0}}, "Si_O_Si_bridges": 40, "oxygens_on_one_Si": 16, "O_O_bonds": 0}, "structure_from_the_learned_potentials": {"cell_angstrom": [10.5, 10.5, 29.0], "elements": "Si O Si Si Si O O Si O O Si O O O O O Si O Si O O O O Si O Si Si O O O O Si O O O Si Si Si O O O Si Si Si Si O Si O O O O O O Si O O Si O O O O O O O O O Si O O Si O O Hf Hf O O O O Hf O Hf O O O O O O O Hf O O O O Hf Hf O O O Hf Hf O O Hf Hf O O O Hf O O O O O O O Hf Hf O Hf O O O O O O O O Hf O Hf O Hf Hf O O Hf O Hf O Hf O Hf Hf O Eu O Eu Rb Eu O O Rb O O Eu O O O O Eu Eu O", "tags": "000101000001100001110101011000110100001110110110101011000011010011101011212221211122111211212222122122212211221122212211112211121211211221221111111111111111111111", "positions_angstrom": [[4.517, 4.554, 6.013], [3.075, 4.313, 6.707], [4.161, 9.939, 6.031], [8.354, 8.734, 12.744], [8.043, 7.101, 6.096], [4.33, 0.694, 10.028], [4.951, 3.144, 5.357], [3.866, 0.668, 8.511], [1.1, 3.578, 8.374], [8.564, 9.489, 8.462], [5.426, 1.963, 6.374], [9.745, 0.654, 10.358], [0.425, 8.793, 9.82], [9.339, 2.092, 8.102], [1.422, 2.11, 6.266], [8.844, 5.83, 5.5], [1.598, 0.598, 6.847], [9.686, 9.036, 13.605], [4.004, 1.744, 15.006], [8.576, 8.952, 11.119], [9.036, 8.365, 6.158], [6.328, 8.767, 16.148], [6.899, 2.22, 6.94], [7.165, 5.943, 13.693], [2.257, 0.732, 8.325], [4.468, 7.036, 10.435], [9.512, 9.604, 9.921], [7.51, 6.721, 7.594], [4.508, 1.939, 7.728], [8.569, 0.456, 6.205], [1.741, 9.475, 14.319], [1.559, 7.837, 10.675], [5.689, 4.797, 7.12], [3.221, 7.457, 13.815], [2.621, 10.382, 5.811], [6.006, 6.187, 7.893], [9.541, 4.578, 6.215], [8.461, 1.982, 6.72], [2.98, 7.398, 9.841], [5.492, 6.153, 9.434], [0.829, 6.549, 11.18], [9.264, 9.726, 6.995], [4.128, 6.209, 13.374], [0.196, 9.495, 14.823], [1.624, 3.633, 6.82], [10.491, 2.324, 12.391], [2.921, 4.456, 15.567], [5.227, 0.574, 5.559], [5.311, 8.309, 10.885], [0.638, 4.596, 5.956], [7.93, 1.832, 11.926], [5.017, 7.252, 7.172], [2.218, 8.89, 11.793], [2.856, 8.95, 13.277], [9.304, 4.631, 7.849], [4.519, 5.859, 5.022], [5.155, 7.275, 5.545], [0.322, 10.137, 7.039], [7.212, 4.601, 12.836], [3.411, 4.904, 14.062], [6.736, 7.377, 5.161], [7.286, 5.446, 20.168], [4.384, 8.617, 5.124], [4.37, 9.854, 7.67], [7.918, 7.186, 12.926], [9.636, 3.354, 10.282], [9.4, 1.975, 11.276], [8.979, 3.137, 5.698], [4.274, 9.782, 13.319], [10.008, 3.449, 8.734], [4.261, 0.362, 15.903], [10.368, 0.579, 15.083], [3.714, 2.906, 22.457], [2.07, 6.731, 19.787], [8.957, 1.495, 21.972], [3.716, 1.534, 23.932], [1.966, 4.024, 22.155], [3.786, 7.852, 20.347], [0.215, 2.91, 22.453], [7.218, 2.688, 20.368], [5.566, 1.412, 19.888], [7.08, 9.68, 13.159], [5.462, 1.496, 21.971], [3.711, 6.794, 23.903], [5.361, 10.385, 18.646], [0.471, 5.44, 19.406], [5.852, 5.264, 18.026], [1.969, 9.281, 22.143], [5.451, 6.579, 19.861], [5.588, 2.75, 18.355], [7.214, 4.354, 23.976], [1.357, 4.127, 15.677], [3.71, 4.352, 23.978], [0.217, 8.164, 22.424], [5.462, 5.502, 23.541], [8.962, 4.021, 22.161], [7.294, 0.18, 20.232], [3.72, 9.59, 23.962], [8.967, 0.24, 23.549], [9.096, 1.279, 16.535], [5.462, 4.022, 22.166], [0.216, 4.354, 23.97], [7.217, 8.161, 22.428], [3.975, 4.029, 18.167], [0.213, 6.794, 23.895], [5.46, 6.749, 21.949], [3.72, 2.264, 20.243], [9.093, 6.493, 19.738], [5.471, 9.279, 22.146], [1.966, 6.754, 21.945], [2.105, 3.33, 18.483], [5.402, 1.772, 14.114], [7.211, 1.536, 23.933], [0.218, 9.592, 23.962], [0.216, 1.535, 23.923], [9.019, 1.231, 19.842], [3.718, 8.162, 22.425], [7.211, 6.794, 23.904], [7.238, 3.983, 18.79], [3.883, 3.102, 16.01], [0.017, 2.831, 20.154], [8.866, 5.056, 18.135], [8.958, 6.75, 21.946], [7.221, 9.591, 23.967], [8.605, 2.56, 18.193], [9.149, 2.888, 15.347], [2.415, 0.025, 18.554], [1.966, 5.502, 23.534], [8.529, 7.716, 18.233], [7.211, 2.908, 22.458], [0.202, 7.851, 20.211], [7.103, 9.254, 18.804], [8.964, 5.502, 23.536], [8.732, 10.396, 18.15], [7.159, 7.972, 20.359], [5.469, 0.24, 23.55], [1.97, 1.498, 21.97], [0.068, 3.72, 18.26], [8.966, 9.279, 22.144], [1.969, 0.24, 23.548], [3.724, 5.366, 19.663], [1.802, 1.539, 19.624], [5.972, 10.174, 14.871], [7.774, 5.69, 15.149], [0.396, 9.258, 18.343], [2.698, 1.837, 14.121], [3.854, 9.207, 17.625], [2.141, 4.085, 11.114], [7.072, 6.775, 16.779], [7.411, 0.846, 15.537], [10.487, 8.82, 16.24], [8.644, 6.062, 10.485], [3.406, 5.389, 16.785], [0.332, 1.696, 17.729], [0.676, 2.483, 14.369], [2.127, 7.839, 18.178], [5.609, 6.439, 13.981], [5.589, 7.818, 18.316], [0.209, 0.23, 20.068], [7.459, 2.72, 13.87], [5.475, 10.257, 11.521], [4.198, 6.034, 11.75]]}, "structure_after_r2SCAN": {"cell_angstrom": [10.5, 10.5, 29.0], "elements": "Si O Si Si Si O O Si O O Si O O O O O Si O Si O O O O Si O Si Si O O O O Si O O O Si Si Si O O O Si Si Si Si O Si O O O O O O Si O O Si O O O O O O O O O Si O O Si O O Hf Hf O O O O Hf O Hf O O O O O O O Hf O O O O Hf Hf O O O Hf Hf O O Hf Hf O O O Hf O O O O O O O Hf Hf O Hf O O O O O O O O Hf O Hf O Hf Hf O O Hf O Hf O Hf O Hf Hf O Eu O Eu Rb Eu O O Rb O O Eu O O O O Eu Eu O", "tags": "000101000001100001110101011000110100001110110110101011000011010011101011212221211122111211212222122122212211221122212211112211121211211221221111111111111111111111", "positions_angstrom": [[4.517, 4.554, 6.013], [3.075, 4.313, 6.707], [4.161, 9.939, 6.031], [8.452, 8.665, 12.659], [8.043, 7.101, 6.096], [4.265, 0.786, 10.03], [4.951, 3.144, 5.357], [3.866, 0.668, 8.511], [1.1, 3.578, 8.374], [8.564, 9.489, 8.462], [5.426, 1.963, 6.374], [9.76, 0.604, 10.368], [0.471, 8.784, 9.749], [9.339, 2.092, 8.102], [1.422, 2.11, 6.266], [8.844, 5.83, 5.5], [1.598, 0.598, 6.847], [9.854, 8.984, 13.381], [4.109, 1.756, 14.653], [8.619, 8.85, 11.035], [9.036, 8.365, 6.158], [6.466, 8.788, 15.953], [6.899, 2.22, 6.94], [7.164, 5.843, 13.465], [2.257, 0.732, 8.325], [4.566, 7.255, 10.326], [9.545, 9.557, 9.88], [7.51, 6.721, 7.594], [4.508, 1.939, 7.728], [8.569, 0.456, 6.205], [1.84, 9.612, 14.166], [1.652, 7.821, 10.533], [5.689, 4.797, 7.12], [3.308, 7.551, 13.849], [2.621, 10.382, 5.811], [6.006, 6.187, 7.893], [9.541, 4.578, 6.215], [8.461, 1.982, 6.72], [3.083, 7.548, 9.672], [5.523, 6.197, 9.429], [0.988, 6.454, 10.93], [9.264, 9.726, 6.995], [4.179, 6.328, 13.276], [0.292, 9.425, 14.651], [1.624, 3.633, 6.82], [9.684, 2.27, 12.568], [3.006, 4.434, 15.311], [5.227, 0.574, 5.559], [5.45, 8.525, 10.67], [0.638, 4.596, 5.956], [7.506, 1.689, 11.399], [5.017, 7.252, 7.172], [2.254, 8.812, 11.726], [2.959, 9.0, 13.165], [9.304, 4.631, 7.849], [4.519, 5.859, 5.022], [5.155, 7.275, 5.545], [0.322, 10.137, 7.039], [7.179, 4.631, 12.432], [3.469, 4.964, 13.824], [6.736, 7.377, 5.161], [7.372, 5.43, 19.928], [4.384, 8.617, 5.124], [4.37, 9.854, 7.67], [8.054, 7.119, 12.939], [9.613, 3.286, 10.274], [9.08, 1.899, 11.113], [8.979, 3.137, 5.698], [4.389, 9.791, 13.151], [10.008, 3.449, 8.734], [4.33, 0.414, 15.618], [10.369, 0.47, 15.009], [3.793, 2.872, 22.206], [2.158, 6.668, 19.566], [9.037, 1.461, 21.721], [3.796, 1.5, 23.681], [2.046, 3.99, 21.904], [3.874, 7.808, 20.099], [0.295, 2.876, 22.202], [7.276, 2.671, 20.138], [5.641, 1.389, 19.646], [7.237, 9.639, 13.112], [5.542, 1.462, 21.72], [3.791, 6.76, 23.652], [5.451, 10.361, 18.412], [0.557, 5.406, 19.135], [5.927, 5.245, 17.807], [2.048, 9.247, 21.892], [5.53, 6.563, 19.619], [5.667, 2.74, 18.13], [7.294, 4.32, 23.725], [1.45, 4.07, 15.43], [3.79, 4.318, 23.727], [0.297, 8.13, 22.173], [5.542, 5.468, 23.29], [9.042, 3.987, 21.91], [7.369, 0.166, 19.989], [3.8, 9.556, 23.711], [9.047, 0.206, 23.298], [9.117, 1.289, 16.393], [5.542, 3.988, 21.914], [0.296, 4.32, 23.719], [7.297, 8.127, 22.177], [4.052, 4.002, 17.936], [0.293, 6.76, 23.644], [5.539, 6.715, 21.698], [3.795, 2.226, 19.986], [9.191, 6.449, 19.506], [5.551, 9.245, 21.895], [2.046, 6.72, 21.694], [2.188, 3.311, 18.224], [5.508, 1.731, 13.76], [7.291, 1.502, 23.682], [0.298, 9.558, 23.711], [0.296, 1.501, 23.672], [9.102, 1.208, 19.638], [3.798, 8.127, 22.174], [7.291, 6.76, 23.653], [7.314, 3.967, 18.576], [4.005, 3.095, 15.675], [0.108, 2.807, 19.909], [8.932, 5.036, 17.891], [9.038, 6.716, 21.695], [7.3, 9.557, 23.716], [8.679, 2.537, 18.025], [9.3, 2.922, 15.317], [2.48, 0.004, 18.3], [2.045, 5.468, 23.283], [8.644, 7.699, 18.039], [7.291, 2.874, 22.208], [0.289, 7.786, 19.991], [7.178, 9.235, 18.585], [9.044, 5.468, 23.285], [8.799, 10.375, 17.92], [7.216, 7.95, 20.124], [5.549, 0.206, 23.299], [2.05, 1.464, 21.719], [0.149, 3.692, 17.993], [9.046, 9.245, 21.893], [2.049, 0.206, 23.296], [3.809, 5.332, 19.413], [1.869, 1.516, 19.364], [6.072, 10.2, 14.711], [7.667, 5.262, 14.892], [0.456, 9.187, 18.101], [2.808, 1.893, 13.745], [3.93, 9.158, 17.333], [2.607, 4.104, 10.853], [7.209, 6.705, 16.514], [7.435, 0.954, 15.376], [10.607, 8.577, 15.966], [8.743, 6.067, 10.383], [3.496, 5.346, 16.545], [0.419, 1.686, 17.513], [0.712, 2.381, 14.17], [2.225, 7.762, 17.968], [5.686, 6.482, 13.851], [5.702, 7.784, 18.073], [0.287, 0.219, 19.835], [7.639, 2.816, 13.688], [5.71, 10.556, 11.422], [4.236, 6.304, 11.658]]}, "run_times": ["melt and quench of 2 cells with the learned potential PET-MAD, 64 runs (162 atoms): 2,958 to 5,435 s each on 4 vCPUs (AMD EPYC, Intel Xeon).", "r²SCAN relaxation in VASP, 127 runs (162 atoms): 1,085 to 6,194 s each on 16 vCPUs (AMD EPYC, Intel Xeon).", "HSE06 single point in VASP, 4 runs (162 atoms): 1,265 to 1,934 s each on 16 vCPUs (AMD EPYC, Intel Xeon)."]}